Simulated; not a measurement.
{"material": "amorphous Ca₀.₈Sc₀.₂O₁.₁ on GaN", "family": "amorphous insulators on GaN and silicon carbide", "design": {"channel": "GaN", "host": "Ca", "guest": "Sc", "share": 0.2, "nitrogen": 0}, "what": "one cell of amorphous Ca₀.₈Sc₀.₂O₁.₁", "formula": "Ca40Sc10O55", "method": "Quenched from the melt with the learned potential PET-MAD, which also gave the vibrations, and relaxed with its cell in r²SCAN (our DFT code). The gap with vibrations is from one snapshot, so its difference from the gap at rest is noisy. A gap is at Γ. It passes over one filled level for every 20 anions, and up to as many empty ones that are spread over fewer than ten atoms. Our DFT code is version 0.2.0, and VASP is version 6.6.1, in our patched build r10. PET-MAD gives forces in two ways, as the gradient of its energy and by a quicker direct prediction, which needn't agree with it. This cell was quenched with the gradient, and the glasses in the method's own check against measurements with the direct forces. The optical permittivity is from r²SCAN in VASP.", "check_against_measurements": {"summary": "Barriers for holes were compared with 18 photoemission values from three groups, mostly of simple oxides on GaN. A change of insulator within one group's values was 0.63 eV off, against 1.03 eV for predicting no change, but among the metal oxides alone it was hardly better than predicting no change. Barriers for electrons failed the same check (1.6 eV off, no better than no change), and oxynitrides, the interface's own dipole and the other properties are unchecked.", "properties": {"barrier for holes": {"bar": "missed, with an error in a change of 0.63 eV, where 0.5 was allowed and predicting no change gives 1.03", "least_change_taken_as_resolved": "0.65 eV"}}, "failed": {"barrier for electrons": "an error in a change of 1.63 eV, against a bar of 0.50 and 1.60 for predicting no change"}}, "known_limit": "Against 12 measured cases on GaN and SiC, ten of this method's conduction edges were within about 0.8 eV, as often high as low. MgO's was about 3 eV too low, and that of an oxide of Al and Ti 1.5 eV too high. So a change in the barrier for electrons between insulators was no better than predicting none.", "caveats": ["By our own rule, a cell is partly crystallised if its cations' strongest Bragg peak is over half a perfect crystal's. Glassy ones have 0.15 to 0.4 of it, and some lie between.", "The hybrid's gaps of these glasses can miss those of real films by about 2 eV either way. Silica's is 9.9 eV against a measured 8.9 (Afanas'ev and Stesmans, 2000), and MgO's barriers on GaN are 2.3 eV for holes and 0.1 for electrons, against a measured 1.2 and 2.8 (Supardan and colleagues, 2019)."], "quench_ps": 13.8, "partly_crystallised": false, "density_g_cm3": 3.019, "optical_permittivity_zz": 3.392, "gap_ev": {"r2scan": 3.259, "hse06": 4.205, "dielectric_dependent_pbe0": 5.311, "dielectric_dependent_pbe0_with_vibrations": 5.147}, "cations": {"Ca": {"anions_around": 5.25, "median_bond_angstrom": 2.352}, "Sc": {"anions_around": 5.2, "median_bond_angstrom": 2.08}}, "largest_force_left_ev_angstrom": 0.016, "structure_from_learned_potential": {"lattice_angstrom": [[11.74, 0.0, 0.0], [0.0, 11.74, 0.0], [0.0, 0.0, 11.74]], "sites_fractional": [["Ca", 0.7545, 0.3528, 0.8603], ["O", 0.3976, 0.0112, 0.2609], ["Ca", 0.5294, 0.5937, 0.2058], ["Ca", 0.9467, 0.7552, 0.4213], ["Ca", 0.8258, 0.3526, 0.1387], ["Ca", 0.5231, 0.78, 0.9755], ["O", 0.8343, 0.7028, 0.2712], ["Ca", 0.968, 0.967, 0.2319], ["Ca", 0.2977, 0.3869, 0.2061], ["Sc", 0.0171, 0.7198, 0.9508], ["Ca", 0.255, 0.8064, 0.1663], ["Sc", 0.3974, 0.0399, 0.6544], ["O", 0.0446, 0.0427, 0.3997], ["O", 0.3381, 0.4442, 0.793], ["O", 0.9701, 0.4209, 0.2752], ["O", 0.3223, 0.8967, 0.6994], ["O", 0.8138, 0.2434, 0.722], ["Ca", 0.7887, 0.8815, 0.9926], ["O", 0.1594, 0.6895, 0.0481], ["O", 0.6968, 0.4905, 0.1503], ["Ca", 0.17, 0.9006, 0.5704], ["Ca", 0.5464, 0.1627, 0.899], ["O", 0.8639, 0.1882, 0.478], ["Ca", 0.1914, 0.4745, 0.6838], ["Ca", 0.7466, 0.6341, 0.7774], ["Sc", 0.2927, 0.0806, 0.1035], ["Ca", 0.4499, 0.1517, 0.3898], ["O", 0.2122, 0.2062, 0.2242], ["O", 0.0912, 0.3416, 0.5078], ["O", 0.9505, 0.8299, 0.0712], ["O", 0.8547, 0.7693, 0.8435], ["O", 0.1016, 0.5803, 0.819], ["Ca", 0.5352, 0.9953, 0.1169], ["O", 0.0449, 0.0626, 0.6532], ["Ca", 0.9995, 0.642, 0.6616], ["O", 0.1908, 0.5331, 0.3067], ["Ca", 0.6949, 0.1689, 0.5963], ["Ca", 0.4548, 0.3365, 0.6835], ["Ca", 0.498, 0.5045, 0.9031], ["Sc", 0.0698, 0.487, 0.4227], ["O", 0.1549, 0.594, 0.5339], ["O", 0.9995, 0.8184, 0.5871], ["Ca", 0.2762, 0.8486, 0.8817], ["Ca", 0.5543, 0.3266, 0.1254], ["O", 0.8977, 0.0239, 0.9061], ["Ca", 0.0639, 0.9743, 0.9928], ["O", 0.6186, 0.5259, 0.3848], ["O", 0.9248, 0.3027, 0.9632], ["Ca", 0.0159, 0.234, 0.3509], ["O", 0.927, 0.1603, 0.1893], ["O", 0.1796, 0.1306, 0.9775], ["O", 0.5611, 0.0059, 0.6392], ["O", 0.3821, 0.7002, 0.2715], ["Ca", 0.2598, 0.2811, 0.8857], ["Ca", 0.8121, 0.1233, 0.0385], ["Sc", 0.5884, 0.3627, 0.3862], ["O", 0.9221, 0.561, 0.487], ["O", 0.424, 0.4758, 0.0779], ["Sc", 0.2721, 0.6598, 0.4074], ["Sc", 0.726, 0.8322, 0.2639], ["Ca", 0.9682, 0.1761, 0.8088], ["O", 0.7932, 0.9831, 0.625], ["O", 0.2163, 0.8239, 0.3925], ["O", 0.629, 0.7711, 0.1358], ["Ca", 0.9133, 0.3577, 0.6115], ["Ca", 0.2609, 0.5628, 0.9463], ["O", 0.3576, 0.1793, 0.7426], ["Sc", 0.0062, 0.4489, 0.8899], ["Sc", 0.929, 0.0352, 0.5229], ["O", 0.1525, 0.4125, 0.0218], ["O", 0.4027, 0.6901, 0.514], ["Ca", 0.6746, 0.9087, 0.7567], ["O", 0.6127, 0.9606, 0.9301], ["Ca", 0.2171, 0.0322, 0.3361], ["Ca", 0.8024, 0.5224, 0.3283], ["O", 0.8825, 0.4871, 0.7598], ["Ca", 0.0748, 0.2468, 0.0887], ["O", 0.3068, 0.0742, 0.5134], ["Ca", 0.1725, 0.1957, 0.6151], ["O", 0.4535, 0.3267, 0.2967], ["O", 0.8306, 0.9244, 0.3942], ["O", 0.6206, 0.066, 0.4189], ["Ca", 0.0699, 0.5436, 0.1491], ["O", 0.5494, 0.281, 0.5292], ["O", 0.6824, 0.2456, 0.0126], ["Ca", 0.5879, 0.6628, 0.4998], ["O", 0.9397, 0.5618, 0.0058], ["O", 0.5707, 0.344, 0.8211], ["O", 0.3888, 0.6925, 0.8727], ["O", 0.6145, 0.8162, 0.3961], ["Ca", 0.4266, 0.854, 0.3726], ["O", 0.6394, 0.6303, 0.9252], ["O", 0.7016, 0.2955, 0.2822], ["Ca", 0.4301, 0.7378, 0.6925], ["O", 0.0922, 0.846, 0.8586], ["O", 0.0997, 0.3194, 0.763], ["Ca", 0.7658, 0.1227, 0.3133], ["O", 0.6254, 0.7432, 0.669], ["O", 0.7453, 0.9823, 0.1671], ["O", 0.3668, 0.9146, 0.0389], ["Ca", 0.77, 0.6355, 0.069], ["O", 0.4356, 0.1674, 0.052], ["Sc", 0.6773, 0.937, 0.5007], ["Ca", 0.9486, 0.9091, 0.7495], ["O", 0.1528, 0.9713, 0.1642]]}, "structure_after_r2scan": {"lattice_angstrom": [[11.738, 0.1, -0.194], [0.1, 11.669, -0.071], [-0.194, -0.071, 11.779]], "sites_fractional": [["Ca", 0.7548, 0.3502, 0.8615], ["O", 0.3966, 0.0087, 0.2598], ["Ca", 0.5302, 0.5986, 0.2055], ["Ca", 0.9488, 0.7535, 0.4177], ["Ca", 0.8268, 0.3534, 0.1392], ["Ca", 0.5251, 0.7811, 0.9672], ["O", 0.8325, 0.7018, 0.2683], ["Ca", 0.9683, 0.9645, 0.2313], ["Ca", 0.2996, 0.388, 0.203], ["Sc", 0.017, 0.7169, 0.9497], ["Ca", 0.2572, 0.8065, 0.1631], ["Sc", 0.3982, 0.036, 0.6524], ["O", 0.0473, 0.0411, 0.4044], ["O", 0.3362, 0.4421, 0.7942], ["O", 0.9721, 0.4208, 0.2769], ["O", 0.3232, 0.8937, 0.6953], ["O", 0.8173, 0.2418, 0.725], ["Ca", 0.7894, 0.8825, 0.9853], ["O", 0.1567, 0.6849, 0.0532], ["O", 0.6968, 0.4927, 0.1497], ["Ca", 0.1688, 0.9026, 0.5631], ["Ca", 0.5452, 0.1618, 0.9023], ["O", 0.8664, 0.1877, 0.4819], ["Ca", 0.1859, 0.4721, 0.6866], ["Ca", 0.746, 0.6293, 0.7815], ["Sc", 0.2948, 0.0802, 0.1043], ["Ca", 0.4464, 0.1548, 0.3883], ["O", 0.2205, 0.2056, 0.2244], ["O", 0.0936, 0.3432, 0.5137], ["O", 0.9502, 0.8296, 0.0694], ["O", 0.8549, 0.77, 0.8346], ["O", 0.0975, 0.5797, 0.8218], ["Ca", 0.5353, 0.9905, 0.1183], ["O", 0.0459, 0.0619, 0.6568], ["Ca", 0.9981, 0.6482, 0.6615], ["O", 0.1907, 0.5295, 0.3095], ["Ca", 0.6978, 0.1721, 0.597], ["Ca", 0.451, 0.3331, 0.6842], ["Ca", 0.4987, 0.5048, 0.9041], ["Sc", 0.0719, 0.4877, 0.4252], ["O", 0.1585, 0.5972, 0.5368], ["O", 0.998, 0.8246, 0.5829], ["Ca", 0.2766, 0.8543, 0.8752], ["Ca", 0.5563, 0.33, 0.1279], ["O", 0.8981, 0.0233, 0.9056], ["Ca", 0.0645, 0.9713, 0.9937], ["O", 0.6182, 0.5294, 0.3849], ["O", 0.9257, 0.302, 0.9659], ["Ca", 0.0116, 0.2347, 0.3582], ["O", 0.9283, 0.1609, 0.1922], ["O", 0.1756, 0.1301, 0.9766], ["O", 0.5603, 0.0042, 0.6231], ["O", 0.3795, 0.6982, 0.2716], ["Ca", 0.2611, 0.2784, 0.8901], ["Ca", 0.8146, 0.1226, 0.0385], ["Sc", 0.5904, 0.3652, 0.3906], ["O", 0.9247, 0.5651, 0.4869], ["O", 0.4246, 0.4768, 0.0761], ["Sc", 0.2717, 0.6597, 0.4047], ["Sc", 0.7256, 0.8349, 0.2621], ["Ca", 0.9734, 0.1741, 0.8148], ["O", 0.7923, 0.9826, 0.6217], ["O", 0.2129, 0.8237, 0.3876], ["O", 0.621, 0.7765, 0.136], ["Ca", 0.9179, 0.3529, 0.6178], ["Ca", 0.2609, 0.5623, 0.9504], ["O", 0.3587, 0.1758, 0.744], ["Sc", 0.0051, 0.4472, 0.8902], ["Sc", 0.9299, 0.0307, 0.5232], ["O", 0.1548, 0.4109, 0.0261], ["O", 0.405, 0.6933, 0.5091], ["Ca", 0.6707, 0.9044, 0.7472], ["O", 0.61, 0.96, 0.9216], ["Ca", 0.2164, 0.0342, 0.3337], ["Ca", 0.8003, 0.5188, 0.3299], ["O", 0.8803, 0.4837, 0.7607], ["Ca", 0.0763, 0.2466, 0.0936], ["O", 0.3059, 0.0732, 0.5126], ["Ca", 0.1725, 0.1926, 0.6195], ["O", 0.4585, 0.3261, 0.2944], ["O", 0.8311, 0.9279, 0.3905], ["O", 0.6224, 0.0775, 0.4089], ["Ca", 0.0688, 0.5438, 0.1512], ["O", 0.5495, 0.2865, 0.5321], ["O", 0.6836, 0.2474, 0.017], ["Ca", 0.5901, 0.6667, 0.5018], ["O", 0.9374, 0.5624, 0.0048], ["O", 0.5705, 0.3413, 0.8217], ["O", 0.3846, 0.6907, 0.8743], ["O", 0.6157, 0.8183, 0.3947], ["Ca", 0.4244, 0.8523, 0.3752], ["O", 0.6419, 0.6288, 0.9276], ["O", 0.7126, 0.3083, 0.2922], ["Ca", 0.4193, 0.724, 0.6917], ["O", 0.0926, 0.8417, 0.8592], ["O", 0.0958, 0.3197, 0.7661], ["Ca", 0.768, 0.1281, 0.3109], ["O", 0.6137, 0.7326, 0.6792], ["O", 0.7466, 0.9832, 0.1634], ["O", 0.365, 0.9161, 0.0366], ["Ca", 0.7711, 0.6369, 0.0741], ["O", 0.4344, 0.168, 0.0518], ["Sc", 0.6767, 0.9466, 0.4916], ["Ca", 0.9484, 0.9109, 0.7483], ["O", 0.1521, 0.9726, 0.164]]}, "run_times": ["r²SCAN and HSE06 on the channel's crystal in our DFT code (4 atoms): 11 s on 16 vCPUs (Intel Xeon).", "melt and quench of the insulator on the channel with PET-MAD, 10 runs (303 atoms): 678 to 3,423 s each on 16 vCPUs (AMD EPYC, Intel Xeon).", "r²SCAN relaxation of the stack in our DFT code, 10 runs (393 atoms): 610 to 967 s each on 16 vCPUs (AMD EPYC, Intel Xeon).", "melt, quench and vibrations of the glass with PET-MAD, on its energy's gradient, 6 runs (105 atoms): 3,314 to 3,418 s each on 4 vCPUs (AMD EPYC).", "r²SCAN relaxation of the glass in our DFT code, 6 runs (105 atoms): 95 to 389 s each on 16 vCPUs (AMD EPYC, Intel Xeon).", "levels of the glass in our DFT code, once with HSE06 and twice with dielectric-dependent PBE0, 6 runs (105 atoms): 252 to 461 s each on 16 vCPUs (AMD EPYC)."]}